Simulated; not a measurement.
{"step": "MoH2Cp2* + O* → MoH2(Cp)* + cyclo[CH(O)CHCHCHCH]*", "covered_by": "O*, 12 in the cell, or 6.8 a nm²", "abbreviations": {"Cp": "cyclopentadienyl, C5H5"}, "face": "Mo(110)", "about": "Part of a network of reactions for the thermal atomic layer deposition of Mo on itself. The slab was cut from the crystal at rev-vdW-DF2's lattice (a = 3.149 Å), and is 6.7 Å thick, with its lowest 50% of atoms held. In rev-vdW-DF2's tests of this slab with Cl, CO and an adatom, a finer k-mesh than the energies' moved an energy of adsorption by up to 0.03 eV (1.5%), a wider cell (where the site was the same) by 0.02 eV (0.8%), and more held layers by 0.02 eV (0.9%), where the percentages are of those energies' mean size. ", "method": "Plane-wave PAW DFT in our DFT code. rev-vdW-DF2 made the structures and vibrations, from starts that learned potentials proposed, and r²SCAN+rVV10, optB88-vdW and RPBE are single points on those structures. optB88-vdW is close kin to rev-vdW-DF2, so their agreement shows little. RPBE has no dispersion, so it binds large fragments too weakly, to the slab and to each other. A star marks what is adsorbed. Energies are electronic, with no zero-point energy unless they say so. PET-MAD ran with D3 dispersion. The slab is Mo100, with its lowest 50 atoms held, in a cell of 1.75 nm² by 25 Å, with a dipole correction. Its k-mesh is 2×2 shifted for structures and 3×3 for energies, which are extrapolated from a Gaussian smearing of 0.2 eV. Each energy had a search for lower electronic states. rev-vdW-DF2's also tested for a magnet, and the other methods have spin only where it found one. In a bond or a structure the slab's atoms are marked (s) and the layer's (l), and z is from the slab's highest atom under the layer alone. Atoms count as bonded within 1.22 times the sum of their covalent radii plus 0.1 Å, and hollows of different stacking aren't told apart. Wavenumbers are with the slab held still, so by the reduced mass the stretch of a bond to one of its atoms is too low, by up to about half where that atom is much the lighter. The layer is held still too, so the stretch of a heavy atom's bond to one of its light atoms can be several times too low. The layer's copies are spectators, and whatever the equation names is added to them. Every structure has that same count, which stay whole on the slab but are arranged anew, and its energy is taken against the layer alone, as its own search arranged it, which needn't be the lowest way. What is added can squeeze the spectators into the rest of a small cell, which can cost more than on a wide face at this coverage. Only a metal atom that is added, bare or in a complex, may bond to spectators, and not if one of its ligands is their like. Any other bond to one counts as another species, and so as another step. Whether such a layer would form, or last at a process's temperature, isn't tested here. Each reactant and product is at its lowest found, in a cell of its own with the whole layer. But MoH2Cp2* was sought by landing the free molecule, so a lower form may lie behind a barrier. A path may pass through such a form, and the values still count from the given one.", "the_layer_alone_in_rev-vdW-DF2": {"copies_by_their_bonds": {"O to 3 Mo": 12}}, "search": "The learned potential PET-MAD began 64 scans, tried tops in 96 further arrangements of the spectators, and refined the lowest. Another search began from a low pose of MoH2Cp2* that DFT had relaxed. DFT tried only the lowest few paths, and a lower one may exist. Moves between sites, of the spectators too, are taken to be faster than the step.", "known_errors": ["Against 15 barriers of small molecules on Ru, Rh, Ir and NiAl, derived from measurements (three are those of functionals that match molecular beams, one of them RPBE), the mean absolute error was 0.41 eV (46% of the mean size) in rev-vdW-DF2, 0.50 (55%) in r²SCAN+rVV10, 0.35 (39%) in optB88-vdW and 0.16 (18%) in RPBE. On average rev-vdW-DF2 put the 7 from the gas 0.56 eV (77%) too low, the 5 splittings on the surface 0.29 eV (31%) too low and the 3 recombinations 0.28 eV (22%) too high. In rev-vdW-DF2, 29 differences between them of over 0.2 eV (0.87 on average) were 58% off, and 86% had the right sign. So rev-vdW-DF2 missed our pass mark (0.2 eV and 25%, with differences under 50% off and 85% right in sign). RPBE met it. Trends between faces are barely tested. No measured case had a halogen, a precursor or a large ligand, or was on Mo or a silicide.", "In all 26 whole reactions that were checked against tabulated enthalpies (of metal halides, carbonyls and RuO₄), all four methods put the way from the gaseous precursor to the film too far uphill, by a mean 1.6 to 1.9 eV a molecule (47% to 57% of the mean size). Their spread doesn't show this error, and how it's shared among the steps is unknown.", "That check is of clean faces. Among spectators only two values were checked, water's binding among O on Ru and CO's barrier to burning among O on Rh (with 0.44 of a layer, against the measured 0.5), and the mean absolute error was 0.18 eV (20% of the mean size) in rev-vdW-DF2, 0.33 (37%) in r²SCAN+rVV10, 0.18 (21%) in optB88-vdW and 0.27 (30%) in RPBE. These are too few for a pass.", "A lower arrangement may exist. A fragment that is no step's reactant has seldom had such a start.", "Of 161 random states and tops on covered faces, a search twice as long from another seed found one lower by over 0.1 eV for 29 (18%), by 1.12 eV at most, and only a higher one for 25. It found one for 1 of the 2 that had none.", "In 14 random cases with no spin in the narrower cells, VASP's r²SCAN+rVV10 gave the saddles' heights over their two ends within 0.008 eV of this program's on average (1.0% of their mean size), and 0.04 eV at worst."], "outcome": "The top is a saddle that was converged on DFT's forces, with a negative curvature along its mode. DFT relaxations from its two sides gave the structures before and after it. Those could stop at 0.05 eV/Å, so either may be a shelf and no true minimum. It's the highest point of a path of several stages, not all of which DFT followed.", "top_above_the_reactants_eV": {"covered": {"rev-vdW-DF2": 1.73, "r²SCAN+rVV10": 1.83, "optB88-vdW": 1.71, "RPBE": 1.77, "range": "0.12 eV, 7% of their mean size (0.12 eV without RPBE)"}, "clean": {"rev-vdW-DF2": 2.57, "r²SCAN+rVV10": 2.7, "optB88-vdW": 2.54, "RPBE": 2.51}}, "rates": {"about": "By transition-state theory, at kT/h over the highest in free energy of the top and the two sides, with no tunnelling, diffusion or count of equivalent paths. Where two fragments meet, a constant is per site, and is to be multiplied by both coverages. The adsorbate's atoms vibrate harmonically on a rigid slab, with imaginary modes and those under 50 cm⁻¹ raised to that, which understates the entropy of what is loosely bound. They leave out the layer's own vibrations and the entropy of its arrangements. The products apart have no energy here, so no rise to them is counted.", "°C": [200, 300, 400], "forward": {"rev-vdW-DF2_zero_point_change_to_the_top_eV": 0.01, "rev-vdW-DF2_prefactor_over_the_top_at_300_°C_per_s": "5.5e+12", "log10_rate_constant_per_s": {"rev-vdW-DF2": [-5.8, -2.6, -0.3], "r²SCAN+rVV10": [-6.9, -3.5, -1.1], "optB88-vdW": [-5.6, -2.4, -0.1], "RPBE": [-6.2, -2.9, -0.6], "range": [1.3, 1.1, 1.0], "range_without_RPBE": [1.3, 1.1, 1.0]}}}, "in_rev-vdW-DF2": {"apart": {"MoH2Cp2*": "Mo to 4 Mo; C to 2 Mo (×3); C to 1 Mo (×2); H to 1 Mo (×2)", "O*": "O to 3 Mo"}, "along_the_path": {"before": {"eV_against_the_top_on_the_structures_mesh": -0.81, "parting_Mo1–C6_Å": 2.34, "forming_C10–O24_Å": 2.47, "bonded": "Mo to 4 Mo; C to 1 Mo (×4); C to 2 Mo; H to 1 Mo (×2); O to 3 Mo"}, "top": {"eV_against_the_top_on_the_structures_mesh": 0.0, "parting_Mo1–C6_Å": 2.39, "forming_C10–O24_Å": 1.82, "bonded": "Mo to 4 Mo; C to 1 Mo (×3); C to 2 Mo (×2); H to 1 Mo (×2); O to 3 Mo"}, "after": {"eV_against_the_top_on_the_structures_mesh": -0.19, "parting_Mo1–C6_Å": 2.41, "forming_C10–O24_Å": 1.49, "bonded": "Mo to 4 Mo; C to 1 Mo (×3); C to 2 Mo (×2); H to 1 Mo (×2); O to 3 Mo"}}, "at_the_top": {"bonds_to_the_slab_Å": {"Mo1–Mo(s)": [2.68, 2.7, 2.96, 3.09], "C2–Mo(s)": [2.31], "C4–Mo(s)": [2.31, 2.48], "C6–Mo(s)": [2.13], "C8–Mo(s)": [2.41, 2.51], "C10–Mo(s)": [2.68], "H22–Mo(s)": [1.91], "H23–Mo(s)": [1.91], "O24–Mo(s)": [2.09, 2.13, 2.13]}, "own_bonds_Å": {"C2–C4": 1.5, "Mo1–C6": 2.39, "C4–C6": 1.5, "C6–C8": 1.52, "C2–C10": 1.47, "C8–C10": 1.49, "Mo1–C12": 2.36, "Mo1–C14": 2.32, "C12–C14": 1.43, "Mo1–C16": 2.32, "C14–C16": 1.43, "Mo1–C18": 2.35, "C16–C18": 1.43, "Mo1–C20": 2.38, "C12–C20": 1.43, "C18–C20": 1.43, "Mo1–H22": 1.83, "Mo1–H23": 1.83}, "bader_charge_e": -1.88, "bader_charges_e": {"Mo1": 0.84, "C2": -0.22, "C4": -0.27, "C6": -0.35, "C8": -0.28, "C10": 0.14, "C12": -0.11, "C14": -0.14, "C16": -0.14, "C18": -0.11, "C20": -0.16, "O24": -1.01}, "work_function_eV": {"the_layer_alone": 5.25, "with_it": 4.36}, "wavenumbers_cm-1": "443i 51 71 75 100 129 146 160 209 249 278 314 325 330 332 405 430 442 476 564 572 577 588 628 688 702 784 799 805 810 822 826 832 871 879 886 895 910 931 955 979 981 994 1023 1036 1047 1059 1099 1108 1128 1181 1193 1198 1234 1260 1284 1310 1334 1351 1353 1396 1405 2771 2971 3011 3032 3038 3065 3133 3139 3145 3152", "to_the_nearest_spectators_Å": ["O24–O(l) 2.77", "C2–O(l) 2.77", "H9–O(l) 2.81"], "structure_Å": "Mo1 0.00 0.00 1.95; C2 4.25 -2.15 2.06; H3 5.16 -2.06 2.65; C4 3.36 -0.96 1.94; H5 3.66 -0.01 2.40; C6 1.93 -1.40 2.13; H7 1.48 -1.09 3.11; C8 1.98 -2.90 1.91; H9 1.15 -3.47 2.34; C10 3.36 -3.30 2.29; H11 3.50 -3.95 3.16; C12 -0.62 1.87 3.24; H13 -0.25 2.87 3.03; C14 -0.01 0.90 4.09; H15 0.90 1.04 4.66; C16 -0.85 -0.26 4.09; H17 -0.68 -1.18 4.66; C18 -1.97 0.00 3.24; H19 -2.79 -0.68 3.04; C20 -1.83 1.32 2.72; H21 -2.58 1.86 2.14; H22 1.45 1.09 1.65; H23 -0.57 -1.72 1.65; O24 3.90 -4.61 1.16; Mo(s) -1.78 1.31 -0.20; Mo(s) -0.96 -1.31 -0.18; Mo(s) 0.94 1.39 -0.16; Mo(s) 1.83 -1.26 0.01; Mo(s) 4.52 -1.23 -0.04; Mo(s) 2.63 -3.75 -0.25; Mo(s) 3.50 -6.31 -0.07; Mo(s) 5.36 -3.70 -0.10; O(l) 6.67 -4.66 1.13; O(l) 5.99 -0.24 1.07; O(l) -0.40 -5.44 1.06"}}, "notes": ["Some of the clean face's values are from a cell of another width."], "doubts": ["Some of these results are doubtful; see the notes after them."], "notes_on_the_results": {"doubts": ["MoH2Cp2* has a ring that lies on the surface, and holds its Mo by only one carbon, so it's well on the way to splitting.", "MoH2Cp2* on the clean face has a ring that lies on the slab, and holds its Mo by only one carbon, so it's well on the way to splitting.", "In rev-vdW-DF2 2 of 5 starts of MoH2Cp2* on the clean face didn't stay as they were. The lowest of those became MoH2(cyclo[CCHCHCHCH])(Cp)* + H*, 0.69 eV below the given state, which may be short-lived.", "On PET-MAD 19 of 64 starts of MoH2Cp2* on the clean face broke up, so it may split as it lands. Its state is only the lowest that stayed whole.", "Past the top the new bond has formed, but the products are still joined. DFT didn't follow the rest of the way, so the barrier may be too low."]}, "run_times": ["a search for a fragment's layers with the learned potential PET-MAD (137 atoms): 3,365 s on 16 vCPUs (AMD EPYC).", "anneals by molecular dynamics, and relaxations with a learned potential, and not DFT (112 atoms): 127 s on one shared H100.", "relaxations with a learned potential, and not DFT (112 atoms): 1 s on one shared H100.", "rev-vdW-DF2 relaxation of a slab in our DFT code, 4 runs (112 atoms): 146 to 372 s each on 16 vCPUs (AMD EPYC, Intel Xeon).", "rev-vdW-DF2 single point on a slab in our DFT code, with a search for lower electronic states, 3 runs (112 atoms): 223 to 639 s each on 16 vCPUs (AMD EPYC, Intel Xeon).", "a search for a fragment's poses with the learned potential PET-MAD (123 atoms): 732 s on 16 vCPUs (AMD EPYC).", "a search for a step's saddles with the learned potential PET-MAD, 3 runs (124 to 136 atoms): 6,366 to 7,532 s each on 16 vCPUs (AMD EPYC, Intel Xeon).", "a search for a fragment's poses among spectators with the learned potential PET-MAD (135 atoms): 1,741 s on 16 vCPUs (Intel Xeon).", "rev-vdW-DF2 search for a saddle and its ends in our DFT code, with the learned potential PET-MAD choosing the steps, 2 runs (136 atoms): 1,559 to 3,554 s each on 16 vCPUs (AMD EPYC).", "r²SCAN+rVV10 single point on a slab in our DFT code, with a search for lower electronic states, 2 runs (112 to 136 atoms): 428 to 1,353 s each on 16 vCPUs (Intel Xeon).", "optB88-vdW single point on a slab in our DFT code, with a search for lower electronic states, 2 runs (112 to 136 atoms): 105 to 215 s each on 16 vCPUs (AMD EPYC, Intel Xeon).", "RPBE single point on a slab in our DFT code, with a search for lower electronic states, 2 runs (112 to 136 atoms): 120 to 139 s each on 16 vCPUs (Intel Xeon).", "a run of our DFT code that needed more memory (136 atoms): 584 s on 16 vCPUs (Intel Xeon).", "rev-vdW-DF2 single point on a slab in our DFT code, with a search for lower electronic states (136 atoms): 310 s on 32 vCPUs (AMD EPYC).", "rev-vdW-DF2 force constants of an adsorbate by finite differences in our DFT code, 4 runs (136 atoms): 1,189 to 1,851 s each on 16 vCPUs (AMD EPYC)."]}